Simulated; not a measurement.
{"formula": "Pd4InSb12", "space_group": "Im-3", "property": "Mössbauer parameters", "of": {"nucleus": "121Sb"}, "method": {"name": "r²SCAN+rVV10", "program": "dft", "known_error": "In our tests its isomer shifts missed 16 measured ones by 0.5 mm/s on average, and its quadrupole couplings missed 83 measured ones of various elements, three of them Sb's, by 10% in the median."}, "notes": ["The parameters are for atoms at rest. Velocities are for the γ ray of 37.13 keV. The coupling is eQVzz, for the ground level's tabulated quadrupole moment Q of −543 mb (Stone, IAEA, INDC(NDS)-0833, 2021).", "The isomer shift is against InSb, from the density at the nucleus by a straight line that is fitted to the measured shifts of 16 sites. In our tests that line put InSb itself at +0.47 mm/s, and not at zero. How well it ranks similar crystals hasn't been tested.", "Spin–orbit coupling is left out, which can move the gradients at and beside In and Sb. In our tests it moved some heavy elements' by next to nothing, and Bi's in Bi₂Se₃ by over half."], "values": {"sites": {"Sb": {"isomer_shift_mm_per_s": -1.9, "quadrupole_coupling_mm_per_s": 3.35, "Vzz_1e21_V_per_m2": -7.63, "asymmetry": 0.79, "Vzz_axis": "along ⟨100⟩"}}}, "structure": {"cell": {"a": 9.5}, "sites": [["Pd", "8c", 0.25, 0.25, 0.25], ["In", "2a", 0, 0, 0], ["Sb", "24g", 0, 0.1537, 0.3436]], "relaxed_in": "r²SCAN+rVV10", "starting_structure": "a calculated one from the Alexandria database"}, "ground_state": {"method": "r²SCAN+rVV10", "program": "dft", "energy_above_hull_meV_per_atom": 53, "magnetic_order": "none"}, "notes_on_the_results": {"notes": ["By Löwdin's projections, Sb's valence shell holds 1.75 s and 3.22 p electrons, of which the p orbital along the axis of Vzz holds 1.15 electrons, and the two across it 1.04 each on average. These counts move charge from anions to cations, so they compare only between sites with like neighbours, and to about 0.03 electron. In our tests an imbalance of under 0.2 electron followed the gradient poorly. In a few test crystals an s electron was worth about −19 mm/s of shift, and a p electron +1."]}, "run_times": {"this_property": ["r²SCAN+rVV10 single point with electric field gradients, 2 runs (17 atoms): 10 s (6×6×6 k-mesh) and 12 s (8×8×8 k-mesh) on 16 vCPUs.", "r²SCAN+rVV10 single point (17 atoms, 6×6×6 k-mesh): 14 s on 16 vCPUs (AMD EPYC).", "Together these used 9.6 vCPU-minutes."]}}